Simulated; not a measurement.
{"material": "amorphous Ge₃₄Si₂₃Se₄₃", "family": "selector and phase-change alloys", "design": {"base": "Se", "second": "Ge", "second_percent": 34, "third": "Si", "third_percent": 23, "fourth": null, "fourth_percent": 0}, "nominal_atomic_percent": {"Ge": 34.0, "Se": 43.0, "Si": 23.0}, "method": "One cell of this glass, which learned potentials quenched from the melt and DFT then relaxed. One cell's values scatter about the glass's. The melts were cooled under a load, which was chosen to bring six trial glasses near their measured densities. So fast a quench leaves more disorder than a real glass has, and the composition may really crystallise or unmix. VASP then calculated the cells in r²SCAN+rVV10 at one k-point, without spin. A cell counts as relaxed if no force is over 0.15 eV/Å. A learned potential proposes how the ions follow a strain or a field, and directions in which it slides are pinned. That can leave one cell's modulus a fifth too high. The moduli are Voigt's averages, an upper bound. Neighbours are counted within 0.4 Å of the sum of their covalent radii but not across four-membered rings, and their means are over the atoms. The mean bond length averages each kind of bond's median. The formation energy is from the elements' crystals and molecules, whose runs had their own cutoff and k-meshes, with no correction. The electrons' responses are plain r²SCAN's. The spectrum is of independent electrons on a finer mesh, with the empty bands raised by HSE06's shift. Tauc's line is fitted where α is 100,000 to 400,000 per cm. The index is at 1550 nm, from that spectrum alone. The index leaves out the defects' absorption, below the Tauc gap or under 0.25 eV in r²SCAN. A nearly gapless cell's index can be a fifth from the others'.", "check_against_measurements": {"summary": "Against measurements on chalcogenide films and glasses, this method's mean error, and its root-mean-square error in a change, were: density 3% low and 4% (32 cases, and 1 with no value); Young's modulus 14% low and 20% (32 cases); index 7% high and 11% (18 cases); dielectric constant κ 4% high and 24% (8 cases, and 2 with no value); Tauc gap 22% low and 29% (27 cases). Over amorphous materials of all sorts, they were 1% high and 2% for 50 bond lengths, and 1% high and 13% for 53 coordination numbers. Between like materials the Tauc gap did no better than predicting no change. There were too few cases to judge dielectric constant κ. No formation energy or thermal conductivity was compared.", "properties": {"density": {"bar": "met", "least_change_taken_as_resolved": "10%"}, "Young's modulus": {"bar": "missed, with an error in a change of 20%, against a bar of 13% and 44% for predicting no change", "least_change_taken_as_resolved": "22%"}, "refractive index": {"bar": "missed, with an error in a change of 11%, against a bar of 3.5% and 22% for predicting no change", "least_change_taken_as_resolved": "13%"}, "mean bond length": {"bar": "missed, with an error in a change of 2.7% among films, against a bar of 2% and 22% for predicting no change", "least_change_taken_as_resolved": "4%"}, "mean coordination number": {"bar": "missed, with an error in a change of 13% (15% among films), against a bar of 10% and 69% for predicting no change", "least_change_taken_as_resolved": "17%"}}, "failed": {"Tauc gap, between like materials": "an error in a change of 29%, against a bar of 9% and 24% for predicting no change"}}, "atoms_in_the_cell": {"Ge": 34, "Se": 43, "Si": 23}, "density_g_per_cm3": 4.146, "youngs_modulus_gpa": 38.97, "mean_coordination": 3.08, "mean_bond_length_angstrom": 2.398, "formation_energy_ev_per_atom": -0.142, "static_dielectric_constant": 12.879, "refractive_index": 3.133, "tauc_gap_ev": 1.119, "bulk_modulus_gpa": 25.251, "shear_modulus_gpa": 15.679, "electronic_dielectric_constant": 9.183, "hse06_gap_between_levels_at_gamma_ev": 1.256, "failures": [], "structure_from_the_learned_potential": {"cubic_cell_side_angstrom": 13.812, "positions_angstrom": {"Ge": [[8.964, 10.937, 7.962], [1.162, 8.146, 7.942], [11.7, 5.604, 1.606], [11.07, 10.394, 11.708], [9.491, 0.618, 3.226], [13.421, 10.634, 3.388], [10.182, 10.915, 0.839], [6.451, 1.213, 8.214], [0.385, 5.307, 4.579], [7.76, 12.415, 6.183], [7.456, 11.176, 4.077], [3.68, 4.996, 11.836], [7.216, 6.203, 1.941], [4.159, 10.938, 7.246], [12.769, 7.041, 7.619], [8.536, 9.025, 4.316], [4.963, 9.319, 10.228], [3.015, 8.963, 12.246], [8.527, 12.36, 2.152], [11.181, 0.239, 6.861], [12.823, 0.19, 5.017], [12.368, 4.994, 6.325], [9.526, 8.993, 6.557], [3.571, 7.358, 1.588], [5.53, 13.171, 6.921], [5.001, 9.424, 1.947], [11.912, 8.8, 6.207], [2.781, 6.032, 4.977], [7.829, 4.901, 5.299], [10.211, 9.004, 2.523], [8.866, 10.125, 10.45], [10.323, 5.704, 4.998], [13.494, 3.022, 7.249], [12.252, 8.564, 3.813]], "Se": [[4.043, 5.5, 2.924], [7.977, 2.389, 6.65], [11.711, 4.489, 13.327], [1.412, 4.223, 8.395], [8.984, 6.812, 7.409], [1.189, 3.216, 3.708], [0.728, 8.337, 13.175], [4.594, 1.086, 5.402], [0.652, 10.287, 8.75], [9.702, 6.958, 1.301], [2.91, 7.27, 9.375], [4.486, 13.78, 11.869], [11.601, 12.445, 10.414], [13.566, 12.074, 13.715], [8.309, 7.775, 10.916], [6.781, 11.183, 11.245], [2.278, 12.255, 5.543], [11.975, 1.768, 8.533], [11.869, 7.793, 9.772], [7.376, 3.825, 2.959], [6.371, 4.804, 9.515], [1.401, 4.598, 12.532], [6.771, 13.089, 0.667], [4.943, 3.1, 13.481], [5.977, 8.726, 7.811], [6.912, 7.281, 4.188], [11.155, 3.914, 3.29], [3.708, 11.258, 9.605], [2.375, 0.502, 8.539], [12.581, 1.674, 1.33], [8.202, 0.226, 9.582], [1.779, 9.949, 2.698], [10.19, 4.584, 9.855], [0.027, 1.13, 11.695], [7.124, 9.272, 0.792], [9.8, 1.363, 12.659], [2.288, 0.72, 1.106], [5.089, 10.851, 3.834], [7.991, 4.7, 12.918], [4.443, 7.025, 13.193], [3.998, 10.811, 0.12], [2.726, 8.424, 5.926], [4.498, 5.344, 6.549]], "Si": [[1.276, 8.062, 1.511], [2.541, 0.639, 6.23], [11.126, 12.004, 8.205], [0.23, 0.459, 0.064], [6.301, 11.094, 13.499], [0.68, 1.82, 5.445], [2.716, 2.609, 9.406], [1.809, 2.537, 11.62], [3.283, 1.519, 13.068], [11.827, 0.116, 2.841], [5.756, 1.853, 11.662], [8.053, 1.742, 11.239], [13.505, 6.807, 2.783], [12.843, 10.764, 7.18], [9.084, 0.583, 5.697], [5.155, 2.807, 9.581], [9.826, 6.816, 9.55], [4.214, 7.405, 7.463], [9.707, 3.384, 13.734], [8.177, 4.001, 10.705], [0.003, 11.897, 5.386], [9.348, 2.866, 2.246], [12.201, 11.873, 1.754]]}}, "structure_relaxed_by_dft": {"cubic_cell_side_angstrom": 13.764, "positions_angstrom": {"Ge": [[8.872, 10.901, 7.914], [1.051, 8.165, 8.164], [11.706, 5.63, 1.56], [11.001, 10.401, 11.666], [9.506, 0.617, 3.147], [13.475, 10.591, 3.401], [10.162, 10.879, 0.879], [6.427, 1.301, 8.149], [0.523, 5.504, 4.747], [7.741, 12.432, 6.144], [7.443, 11.156, 4.053], [3.768, 5.015, 11.831], [6.704, 5.685, 1.891], [4.276, 10.916, 7.09], [12.681, 7.042, 7.644], [8.484, 8.951, 4.25], [4.843, 9.281, 10.137], [3.046, 9.005, 12.191], [8.48, 12.318, 2.11], [11.174, 0.269, 6.833], [12.851, 0.196, 5.028], [12.277, 5.024, 6.259], [9.428, 8.926, 6.521], [3.653, 7.164, 1.596], [5.517, 13.228, 6.868], [5.411, 8.804, 2.44], [11.851, 8.782, 6.17], [2.84, 6.604, 4.63], [7.75, 4.575, 5.394], [10.193, 8.921, 2.486], [8.759, 10.11, 10.441], [10.132, 5.59, 5.015], [13.415, 3.08, 7.25], [12.251, 8.542, 3.779]], "Se": [[4.316, 5.063, 2.444], [8.219, 2.469, 6.767], [11.715, 4.431, 13.249], [1.338, 4.272, 8.482], [8.879, 6.744, 7.38], [1.209, 3.35, 3.782], [0.798, 8.295, 13.181], [4.607, 1.21, 5.323], [0.413, 10.293, 8.987], [9.782, 6.959, 1.178], [2.882, 7.219, 9.451], [4.459, 13.685, 11.76], [11.512, 12.454, 10.361], [13.508, 12.024, 13.638], [8.184, 7.754, 10.873], [6.675, 11.124, 11.238], [2.351, 12.267, 5.521], [11.935, 1.76, 8.545], [11.702, 7.828, 9.762], [7.311, 3.511, 3.07], [6.38, 4.823, 9.441], [1.488, 4.614, 12.583], [6.664, 12.983, 0.683], [5.01, 3.007, 13.445], [5.9, 8.612, 7.783], [6.67, 7.362, 4.022], [11.152, 3.927, 3.266], [3.632, 11.217, 9.402], [2.41, 0.553, 8.522], [12.573, 1.681, 1.32], [8.196, 0.235, 9.463], [1.868, 9.94, 2.663], [10.156, 4.569, 9.795], [0.093, 1.127, 11.632], [7.116, 9.166, 0.732], [9.74, 1.311, 12.623], [2.299, 0.708, 1.115], [5.097, 10.787, 3.708], [7.976, 4.69, 12.865], [4.526, 7.054, 13.083], [3.852, 10.768, 0.028], [2.416, 8.642, 6.208], [4.303, 5.489, 6.3]], "Si": [[1.353, 8.0, 1.566], [2.575, 0.722, 6.212], [11.025, 11.992, 8.162], [0.257, 0.45, 0.053], [6.104, 10.954, 13.506], [0.702, 1.908, 5.449], [2.715, 2.668, 9.396], [1.852, 2.568, 11.634], [3.319, 1.466, 13.024], [11.859, 0.124, 2.846], [5.735, 1.806, 11.57], [8.038, 1.709, 11.158], [13.503, 6.744, 2.812], [12.788, 10.737, 7.213], [9.113, 0.615, 5.617], [5.134, 2.853, 9.54], [9.709, 6.794, 9.52], [4.05, 7.398, 7.434], [9.704, 3.371, 13.662], [8.153, 3.977, 10.655], [0.087, 11.85, 5.428], [9.373, 2.873, 2.224], [12.21, 11.83, 1.772]]}}, "run_times": ["melt and quench on a learned NEP in LAMMPS, and an anneal on PET-MAD-S 1.6, 6 runs (100 atoms): 1,174 to 1,464 s each on 4 vCPUs (AMD EPYC).", "r²SCAN+rVV10 relaxation in VASP, 6 runs (100 atoms): 364 to 1,359 s each on 16 vCPUs (AMD EPYC, Intel Xeon).", "r²SCAN response to a field in VASP, 3 runs (100 atoms): 973 to 4,907 s each on 16 vCPUs (AMD EPYC, Intel Xeon).", "r²SCAN+rVV10 force constants in VASP, 3 runs (100 atoms): 519 to 709 s each on 16 vCPUs (AMD EPYC).", "r²SCAN+rVV10 elastic constants in VASP, 6 runs (100 atoms): 682 to 942 s each on 16 vCPUs (AMD EPYC, Intel Xeon).", "HSE06 levels in VASP, 4 runs (100 atoms): 114 to 187 s each on 16 vCPUs (AMD EPYC, Intel Xeon).", "r²SCAN optical spectrum in VASP, 4 runs (100 atoms): 307 to 942 s each on 16 vCPUs (Intel Xeon).", "r²SCAN response to a field in VASP, with no result: 48 s on 16 vCPUs (Intel Xeon)."]}